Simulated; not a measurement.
{"formula": "Li2FeWO6", "space_group": "P1", "property": "band gap", "method": {"name": "HSE06, without phonons or spin–orbit coupling, but for the values that name the coupling", "program": "dft", "known_error": "In our tests on 44 magnetic insulators of 3d metals, HSE06 missed the measured gap, mostly an edge of absorption, by 0.7 eV on average, and was usually too wide."}, "notes": ["Whether the gap is direct is judged in the zone of the magnetic cell, which is twice as large as the crystal's primitive cell and folds its bands.", "HSE06 can hold up moments and open a false gap in a compound that is really a metal, as many with one d electron or a mixed valence are.", "That is with the moments along c, and is only an estimate, since a magnet's band edges may be other states in the two methods.", "The remaining notes are on the crystal's structure and ground state.", "r²SCAN+U can choose the wrong magnetic order, or give one to a crystal that really has none."], "caution": "The crystal's structure or ground state is in some doubt; see the notes after the results.", "structure": {"cell": {"a": 4.948, "b": 5.016, "c": 5.285, "alpha": 62.12, "beta": 89.85, "gamma": 61.53}, "sites": [["Li", "1a", 0, 0, 0], ["Li", "1a", 0.4943, 0.0096, 0.4815], ["Fe", "1a", 0.7721, 0.4489, 0.3403], ["W", "1a", 0.2763, 0.4371, 0.843], ["O", "1a", 0.0436, 0.5361, 0.1372], ["O", "1a", 0.184, 0.8934, 0.6632], ["O", "1a", 0.4068, 0.9491, 0.1314], ["O", "1a", 0.5463, 0.2942, 0.6281], ["O", "1a", 0.6672, 0.2825, 0.1448], ["O", "1a", 0.9143, 0.534, 0.6311]], "relaxed_in": "r²SCAN+U (U = 2.5 eV on Fe and 3 eV on W)", "starting_structure": "a calculated one from the Alexandria database"}, "values": {"band_gap_eV": 1.32, "gap_type": "indirect", "least_direct_gap_eV": 1.46, "band_gap_with_spin_orbit_eV": 1.31, "sizes_of_the_largest_moments_within_atomic_spheres_μB": {"Fe": 3.31, "O": 0.16}}, "ground_state": {"method": "r²SCAN+U", "program": "dft", "energy_above_hull_meV_per_atom": 110, "band_gap_eV": 0.43, "band_gap_with_spin_orbit_eV": 0.42, "magnetic_order": "antiferromagnetic"}, "notes_on_the_results": {"notes": ["The gap with spin–orbit coupling is HSE06's, less the 0.01 eV that the coupling takes from the gap in r²SCAN+U on this structure.", "The remaining notes are on the crystal's structure and ground state.", "The crystal's relaxation began in space group R3 with 10 atoms in the primitive cell, and didn't keep that symmetry.", "Against the structure on which the magnetic orders were first compared, the lowest one's relaxation strains the crystal by up to 2.8% and shifts atoms by up to 0.11 Å."]}, "run_times": {"this_property": ["HSE06 single point with band energies (20 atoms, 40 k-points, bands at 8 k-points, spin-polarised): 1.7 min on 16 vCPUs (Intel Xeon)."]}}